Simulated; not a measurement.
{"material": "amorphous Pr₀.₆Mg₀.₄O₁.₃ on GaN", "family": "amorphous insulators on GaN and silicon carbide", "design": {"channel": "GaN", "host": "Pr", "guest": "Mg", "share": 0.4, "nitrogen": 0}, "what": "one periodic stack of amorphous Pr₀.₆Mg₀.₄O₁.₃ and GaN(0001), with two interfaces", "formula": "Ga120Mg19Pr28H18N120O70", "method": "Quenched from the melt with the learned potential PET-MAD, and partly relaxed in r²SCAN (our DFT code) with the channel's inner planes held. The barriers use this stack's line-up, HSE06 edges for the channel, and dielectric-dependent PBE0 edges for the vibrating glass. The channel is two mirrored halves, whose backs are capped with hydrogen and face each other across a gap.", "check_against_measurements": {"summary": "Barriers for holes were compared with 18 photoemission values from three groups, mostly of simple oxides on GaN. A change of insulator within one group's values was 0.63 eV off, against 1.03 eV for predicting no change, but among the metal oxides alone it was hardly better than predicting no change. Barriers for electrons failed the same check (1.6 eV off, no better than no change), and oxynitrides, the interface's own dipole and the other properties are unchecked.", "properties": {"barrier for holes": {"bar": "missed, with an error in a change of 0.63 eV, where 0.5 was allowed and predicting no change gives 1.03", "least_change_taken_as_resolved": "0.65 eV"}}, "failed": {"barrier for electrons": "an error in a change of 1.63 eV, against a bar of 0.50 and 1.60 for predicting no change"}}, "known_limit": "Against 12 measured cases on GaN and SiC, ten of this method's conduction edges were within about 0.8 eV, as often high as low. MgO's was about 3 eV too low, and that of an oxide of Al and Ti 1.5 eV too high. So a change in the barrier for electrons between insulators was no better than predicting none. Where our DFT code holds a lanthanide's 4f shell in the core, it uses pslibrary's PAW files with an added f projector. That projector was set by agreement with VASP, so a repeat in VASP isn't wholly independent.", "caveats": ["The learned potential treated Pr as La. DFT has Pr with its 4f shell in the core, so the edges leave out any 4f levels.", "By our own rule, a cell is partly crystallised if its cations' strongest Bragg peak is over half a perfect crystal's. Glassy ones have 0.15 to 0.4 of it, and some lie between.", "The hybrid's gaps of these glasses can miss those of real films by about 2 eV either way. Silica's is 9.9 eV against a measured 8.9 (Afanas'ev and Stesmans, 2000), and MgO's barriers on GaN are 2.3 eV for holes and 0.1 for electrons, against a measured 1.2 and 2.8 (Supardan and colleagues, 2019)."], "quench_ps": 13.8, "partly_crystallised": false, "strongest_bragg_peak_of_the_cations": 0.213, "barriers_ev": {"electrons": 1.756, "holes": 0.137}, "r2scan_gap_at_one_k_point_ev": 1.661, "largest_force_left_ev_angstrom": 0.107, "structure_from_learned_potential": {"lattice_angstrom": [[9.567, 5.524, 0.0], [-9.567, 5.524, 0.0], [0.0, 0.0, 48.7]], "sites_fractional": [["Ga", 0.0027, 0.5006, 0.5694], ["Ga", 0.1664, 0.83, 0.5753], ["Ga", 0.0053, 0.0005, 0.5758], ["Ga", 0.1731, 0.3373, 0.5791], ["Ga", 0.3392, 0.6646, 0.5779], ["Ga", 0.3351, 0.1667, 0.5689], ["Ga", 0.5031, 0.4976, 0.5783], ["Ga", 0.6684, 0.8326, 0.5687], ["Ga", 0.5044, 0.0018, 0.5764], ["Ga", 0.671, 0.3308, 0.5772], ["Ga", 0.8351, 0.6716, 0.5776], ["Ga", 0.835, 0.168, 0.5772], ["N", 0.1729, 0.6656, 0.5625], ["N", 0.335, 0.9986, 0.5626], ["N", 0.1694, 0.1711, 0.5626], ["N", 0.3381, 0.4995, 0.5637], ["N", 0.501, 0.8334, 0.5625], ["N", 0.505, 0.3333, 0.5629], ["N", 0.6661, 0.6636, 0.5626], ["N", 0.8371, 0.0013, 0.5631], ["N", 0.6699, 0.1659, 0.5626], ["N", 0.835, 0.5031, 0.5636], ["N", 0.0023, 0.8334, 0.5621], ["N", 0.0042, 0.3329, 0.5634], ["Ga", 0.1691, 0.6678, 0.5221], ["Ga", 0.3336, 0.9985, 0.522], ["Ga", 0.1657, 0.1678, 0.5222], ["Ga", 0.3339, 0.4998, 0.5237], ["Ga", 0.4983, 0.833, 0.5221], ["Ga", 0.5023, 0.3353, 0.5223], ["Ga", 0.6663, 0.6643, 0.5222], ["Ga", 0.8352, 0.0018, 0.5222], ["Ga", 0.6671, 0.1666, 0.523], ["Ga", 0.8321, 0.5006, 0.5225], ["Ga", 0.9999, 0.8331, 0.5227], ["Ga", 0.0009, 0.3317, 0.5225], ["N", 0.0, 0.5, 0.5097], ["N", 0.1667, 0.8333, 0.5097], ["N", 0.0, 0.0, 0.5097], ["N", 0.1667, 0.3333, 0.5097], ["N", 0.3333, 0.6667, 0.5097], ["N", 0.3333, 0.1667, 0.5097], ["N", 0.5, 0.5, 0.5097], ["N", 0.6667, 0.8333, 0.5097], ["N", 0.5, 0.0, 0.5097], ["N", 0.6667, 0.3333, 0.5097], ["N", 0.8333, 0.6667, 0.5097], ["N", 0.8333, 0.1667, 0.5097], ["Ga", 0.0, 0.5, 0.4695], ["Ga", 0.1667, 0.8333, 0.4695], ["Ga", 0.0, 0.0, 0.4695], ["Ga", 0.1667, 0.3333, 0.4695], ["Ga", 0.3333, 0.6667, 0.4695], ["Ga", 0.3333, 0.1667, 0.4695], ["Ga", 0.5, 0.5, 0.4695], ["Ga", 0.6667, 0.8333, 0.4695], ["Ga", 0.5, 0.0, 0.4695], ["Ga", 0.6667, 0.3333, 0.4695], ["Ga", 0.8333, 0.6667, 0.4695], ["Ga", 0.8333, 0.1667, 0.4695], ["N", 0.1667, 0.6667, 0.4563], ["N", 0.3333, 1.0, 0.4563], ["N", 0.1667, 0.1667, 0.4563], ["N", 0.3333, 0.5, 0.4563], ["N", 0.5, 0.8333, 0.4563], ["N", 0.5, 0.3333, 0.4563], ["N", 0.6667, 0.6667, 0.4563], ["N", 0.8333, 1.0, 0.4563], ["N", 0.6667, 0.1667, 0.4563], ["N", 0.8333, 0.5, 0.4563], ["N", 0.0, 0.8333, 0.4563], ["N", 1.0, 0.3333, 0.4563], ["Ga", 0.1667, 0.6667, 0.4161], ["Ga", 0.3333, 1.0, 0.4161], ["Ga", 0.1667, 0.1667, 0.4161], ["Ga", 0.3333, 0.5, 0.4161], ["Ga", 0.5, 0.8333, 0.4161], ["Ga", 0.5, 0.3333, 0.4161], ["Ga", 0.6667, 0.6667, 0.4161], ["Ga", 0.8333, 1.0, 0.4161], ["Ga", 0.6667, 0.1667, 0.4161], ["Ga", 0.8333, 0.5, 0.4161], ["Ga", 0.0, 0.8333, 0.4161], ["Ga", 1.0, 0.3333, 0.4161], ["N", 0.0, 0.5, 0.403], ["N", 0.1667, 0.8333, 0.403], ["N", 0.0, 0.0, 0.403], ["N", 0.1667, 0.3333, 0.403], ["N", 0.3333, 0.6667, 0.403], ["N", 0.3333, 0.1667, 0.403], ["N", 0.5, 0.5, 0.403], ["N", 0.6667, 0.8333, 0.403], ["N", 0.5, 0.0, 0.403], ["N", 0.6667, 0.3333, 0.403], ["N", 0.8333, 0.6667, 0.403], ["N", 0.8333, 0.1667, 0.403], ["Ga", 0.0, 0.5, 0.3628], ["Ga", 0.1667, 0.8333, 0.3628], ["Ga", 0.0, 0.0, 0.3628], ["Ga", 0.1667, 0.3333, 0.3628], ["Ga", 0.3333, 0.6667, 0.3628], ["Ga", 0.3333, 0.1667, 0.3628], ["Ga", 0.5, 0.5, 0.3628], ["Ga", 0.6667, 0.8333, 0.3628], ["Ga", 0.5, 0.0, 0.3628], ["Ga", 0.6667, 0.3333, 0.3628], ["Ga", 0.8333, 0.6667, 0.3628], ["Ga", 0.8333, 0.1667, 0.3628], ["N", 0.1667, 0.6667, 0.3497], ["N", 0.3333, 1.0, 0.3497], ["N", 0.1667, 0.1667, 0.3497], ["N", 0.3333, 0.5, 0.3497], ["N", 0.5, 0.8333, 0.3497], ["N", 0.5, 0.3333, 0.3497], ["N", 0.6667, 0.6667, 0.3497], ["N", 0.8333, 1.0, 0.3497], ["N", 0.6667, 0.1667, 0.3497], ["N", 0.8333, 0.5, 0.3497], ["N", 0.0, 0.8333, 0.3497], ["N", 1.0, 0.3333, 0.3497], ["H", 0.3333, 1.0, 0.3287], ["H", 0.1667, 0.1667, 0.3287], ["H", 0.3333, 0.5, 0.3287], ["H", 0.5, 0.8333, 0.3287], ["H", 0.6667, 0.6667, 0.3287], ["H", 0.6667, 0.1667, 0.3287], ["H", 0.8333, 0.5, 0.3287], ["H", 0.0, 0.8333, 0.3287], ["H", 1.0, 0.3333, 0.3287], ["Ga", 0.9967, 0.4957, 0.9981], ["Ga", 0.1619, 0.8276, 0.9989], ["Ga", 0.0028, 0.9985, 0.9983], ["Ga", 0.1654, 0.3336, 0.0116], ["Ga", 0.3324, 0.6687, 0.0002], ["Ga", 0.3376, 0.1624, 0.9997], ["Ga", 0.4975, 0.4939, 0.9984], ["Ga", 0.6669, 0.8267, 0.9994], ["Ga", 0.5014, 0.9939, 0.9983], ["Ga", 0.6683, 0.3277, 0.0007], ["Ga", 0.8268, 0.6558, 0.0017], ["Ga", 0.8352, 0.1628, 0.9991], ["N", 0.1623, 0.662, 0.0129], ["N", 0.3328, 0.9943, 0.0122], ["N", 0.1697, 0.1652, 0.013], ["N", 0.3352, 0.5006, 0.0133], ["N", 0.5023, 0.831, 0.0132], ["N", 0.4998, 0.3301, 0.0129], ["N", 0.6601, 0.6591, 0.0134], ["N", 0.836, 0.9961, 0.0123], ["N", 0.6677, 0.161, 0.0131], ["N", 0.8331, 0.4933, 0.014], ["N", 0.9954, 0.8294, 0.0126], ["N", 0.9966, 0.3306, 0.014], ["Ga", 0.1656, 0.6661, 0.0529], ["Ga", 0.3338, 0.9985, 0.0527], ["Ga", 0.1669, 0.1625, 0.0544], ["Ga", 0.3379, 0.5042, 0.0544], ["Ga", 0.5012, 0.8343, 0.0531], ["Ga", 0.5004, 0.3334, 0.0531], ["Ga", 0.6659, 0.6662, 0.0533], ["Ga", 0.8336, 0.9993, 0.0526], ["Ga", 0.6662, 0.1654, 0.053], ["Ga", 0.8334, 0.499, 0.0536], ["Ga", 0.9996, 0.8327, 0.0529], ["Ga", 0.9954, 0.3332, 0.0545], ["N", 0.0, 0.5, 0.0665], ["N", 0.1667, 0.8333, 0.0665], ["N", 0.0, 0.0, 0.0665], ["N", 0.1667, 0.3333, 0.0665], ["N", 0.3333, 0.6667, 0.0665], ["N", 0.3333, 0.1667, 0.0665], ["N", 0.5, 0.5, 0.0665], ["N", 0.6667, 0.8333, 0.0665], ["N", 0.5, 0.0, 0.0665], ["N", 0.6667, 0.3333, 0.0665], ["N", 0.8333, 0.6667, 0.0665], ["N", 0.8333, 0.1667, 0.0665], ["Ga", 0.0, 0.5, 0.1067], ["Ga", 0.1667, 0.8333, 0.1067], ["Ga", 0.0, 0.0, 0.1067], ["Ga", 0.1667, 0.3333, 0.1067], ["Ga", 0.3333, 0.6667, 0.1067], ["Ga", 0.3333, 0.1667, 0.1067], ["Ga", 0.5, 0.5, 0.1067], ["Ga", 0.6667, 0.8333, 0.1067], ["Ga", 0.5, 0.0, 0.1067], ["Ga", 0.6667, 0.3333, 0.1067], ["Ga", 0.8333, 0.6667, 0.1067], ["Ga", 0.8333, 0.1667, 0.1067], ["N", 0.1667, 0.6667, 0.1198], ["N", 0.3333, 1.0, 0.1198], ["N", 0.1667, 0.1667, 0.1198], ["N", 0.3333, 0.5, 0.1198], ["N", 0.5, 0.8333, 0.1198], ["N", 0.5, 0.3333, 0.1198], ["N", 0.6667, 0.6667, 0.1198], ["N", 0.8333, 1.0, 0.1198], ["N", 0.6667, 0.1667, 0.1198], ["N", 0.8333, 0.5, 0.1198], ["N", 0.0, 0.8333, 0.1198], ["N", 1.0, 0.3333, 0.1198], ["Ga", 0.1667, 0.6667, 0.16], ["Ga", 0.3333, 1.0, 0.16], ["Ga", 0.1667, 0.1667, 0.16], ["Ga", 0.3333, 0.5, 0.16], ["Ga", 0.5, 0.8333, 0.16], ["Ga", 0.5, 0.3333, 0.16], ["Ga", 0.6667, 0.6667, 0.16], ["Ga", 0.8333, 1.0, 0.16], ["Ga", 0.6667, 0.1667, 0.16], ["Ga", 0.8333, 0.5, 0.16], ["Ga", 0.0, 0.8333, 0.16], ["Ga", 1.0, 0.3333, 0.16], ["N", 0.0, 0.5, 0.1731], ["N", 0.1667, 0.8333, 0.1731], ["N", 0.0, 0.0, 0.1731], ["N", 0.1667, 0.3333, 0.1731], ["N", 0.3333, 0.6667, 0.1731], ["N", 0.3333, 0.1667, 0.1731], ["N", 0.5, 0.5, 0.1731], ["N", 0.6667, 0.8333, 0.1731], ["N", 0.5, 0.0, 0.1731], ["N", 0.6667, 0.3333, 0.1731], ["N", 0.8333, 0.6667, 0.1731], ["N", 0.8333, 0.1667, 0.1731], ["Ga", 0.0, 0.5, 0.2133], ["Ga", 0.1667, 0.8333, 0.2133], ["Ga", 0.0, 0.0, 0.2133], ["Ga", 0.1667, 0.3333, 0.2133], ["Ga", 0.3333, 0.6667, 0.2133], ["Ga", 0.3333, 0.1667, 0.2133], ["Ga", 0.5, 0.5, 0.2133], ["Ga", 0.6667, 0.8333, 0.2133], ["Ga", 0.5, 0.0, 0.2133], ["Ga", 0.6667, 0.3333, 0.2133], ["Ga", 0.8333, 0.6667, 0.2133], ["Ga", 0.8333, 0.1667, 0.2133], ["N", 0.1667, 0.6667, 0.2265], ["N", 0.3333, 1.0, 0.2265], ["N", 0.1667, 0.1667, 0.2265], ["N", 0.3333, 0.5, 0.2265], ["N", 0.5, 0.8333, 0.2265], ["N", 0.5, 0.3333, 0.2265], ["N", 0.6667, 0.6667, 0.2265], ["N", 0.8333, 1.0, 0.2265], ["N", 0.6667, 0.1667, 0.2265], ["N", 0.8333, 0.5, 0.2265], ["N", 0.0, 0.8333, 0.2265], ["N", 1.0, 0.3333, 0.2265], ["H", 0.3333, 1.0, 0.2474], ["H", 0.1667, 0.1667, 0.2474], ["H", 0.3333, 0.5, 0.2474], ["H", 0.5, 0.8333, 0.2474], ["H", 0.6667, 0.6667, 0.2474], ["H", 0.6667, 0.1667, 0.2474], ["H", 0.8333, 0.5, 0.2474], ["H", 0.0, 0.8333, 0.2474], ["H", 1.0, 0.3333, 0.2474], ["Pr", 0.1266, 0.3714, 0.882], ["O", 0.4034, 0.0394, 0.747], ["O", 0.0426, 0.0213, 0.9603], ["O", 0.3539, 0.6726, 0.6152], ["Mg", 0.3547, 0.5086, 0.6323], ["Pr", 0.2295, 0.7845, 0.7534], ["O", 0.0076, 0.7383, 0.9084], ["O", 0.5203, 0.0034, 0.9604], ["Pr", 0.1541, 0.6789, 0.8269], ["O", 0.5091, 0.4887, 0.6154], ["O", 0.5686, 0.1966, 0.9098], ["O", 0.9755, 0.6787, 0.8527], ["Pr", 0.653, 0.1432, 0.6442], ["O", 0.6757, 0.3214, 0.6138], ["Mg", 0.2417, 0.1291, 0.8831], ["O", 0.8426, 0.0402, 0.7309], ["O", 0.0167, 0.1947, 0.804], ["O", 0.2802, 0.9127, 0.8448], ["O", 0.0502, 0.5611, 0.7293], ["Mg", 0.6841, 0.9926, 0.9478], ["O", 0.9756, 0.8271, 0.665], ["O", 0.3335, 0.6758, 0.9632], ["O", 0.1558, 0.8594, 0.716], ["O", 0.3082, 0.6756, 0.7903], ["Pr", 0.8003, 0.637, 0.8209], ["O", 0.0022, 0.444, 0.8075], ["O", 0.2122, 0.5931, 0.6804], ["Mg", 0.6007, 0.4044, 0.6383], ["O", 0.3558, 0.2446, 0.7946], ["Mg", 0.7945, 0.078, 0.6952], ["Pr", 0.1973, 0.2818, 0.9493], ["O", 0.2198, 0.4626, 0.9248], ["O", 0.9547, 0.2566, 0.6828], ["O", 0.7135, 0.4815, 0.9083], ["Pr", 0.5584, 0.7935, 0.8102], ["O", 0.651, 0.7084, 0.7106], ["Pr", 0.2217, 0.4323, 0.7983], ["Mg", 0.1117, 0.8556, 0.8765], ["O", 0.8164, 0.2242, 0.7674], ["O", 0.4731, 0.4715, 0.9598], ["O", 0.4945, 0.989, 0.6134], ["O", 0.3971, 0.2452, 0.8586], ["O", 0.843, 0.1731, 0.6142], ["Pr", 0.4405, 0.1137, 0.8218], ["Mg", 0.407, 0.6695, 0.8696], ["Mg", 0.9604, 0.1618, 0.7636], ["O", 0.5836, 0.019, 0.7998], ["O", 0.7044, 0.0349, 0.9087], ["Mg", 0.5171, 0.433, 0.7836], ["O", 0.6278, 0.1952, 0.8501], ["O", 0.0632, 0.9962, 0.8633], ["O", 0.182, 0.3452, 0.6164], ["O", 0.1421, 0.3231, 0.7534], ["O", 0.6739, 0.8232, 0.9613], ["O", 0.4894, 0.5421, 0.8126], ["Mg", 0.4612, 0.4393, 0.848], ["Pr", 0.1489, 0.6497, 0.9329], ["Pr", 0.9002, 0.4652, 0.7675], ["Pr", 0.9982, 0.1569, 0.6429], ["Pr", 0.5245, 0.4467, 0.699], ["O", 0.9252, 0.1858, 0.8592], ["Pr", 0.3812, 0.0593, 0.6957], ["O", 0.1406, 0.821, 0.9616], ["O", 0.2652, 0.9896, 0.9041], ["Pr", 0.2603, 0.1814, 0.7507], ["O", 0.7201, 0.7638, 0.9045], ["O", 0.4049, 0.748, 0.731], ["Pr", 0.8208, 0.2168, 0.8221], ["O", 0.03, 0.0134, 0.6125], ["O", 0.4526, 0.5328, 0.8824], ["Pr", 0.4502, 0.7626, 0.6854], ["Mg", 0.0222, 0.8472, 0.6267], ["O", 0.6585, 0.8137, 0.766], ["Pr", 0.4707, 0.655, 0.932], ["Mg", 0.6455, 0.5864, 0.8879], ["Pr", 0.0712, 0.6977, 0.6838], ["O", 0.8485, 0.1606, 0.9616], ["O", 0.6635, 0.4963, 0.8548], ["Mg", 0.1999, 0.9909, 0.9419], ["O", 0.8074, 0.8569, 0.8244], ["O", 0.3358, 0.1606, 0.9609], ["Mg", 0.5926, 0.3135, 0.8775], ["O", 0.835, 0.7068, 0.6135], ["O", 0.9778, 0.4548, 0.8969], ["Pr", 0.8477, 0.8472, 0.7398], ["O", 0.032, 0.0139, 0.7659], ["O", 0.7923, 0.6218, 0.965], ["O", 0.3105, 0.2297, 0.7057], ["O", 0.5986, 0.0394, 0.699], ["Pr", 0.802, 0.9581, 0.8756], ["O", 0.7093, 0.4739, 0.7846], ["O", 0.3577, 0.7437, 0.9012], ["Pr", 0.8843, 0.8042, 0.9383], ["Mg", 0.6429, 0.4659, 0.9464], ["Pr", 0.4784, 0.9828, 0.8881], ["Mg", 0.8953, 0.5698, 0.8873], ["Pr", 0.1312, 0.4158, 0.7097], ["O", 0.5227, 0.2397, 0.6645], ["Pr", 0.0423, 0.0173, 0.8173], ["O", 0.3218, 0.8681, 0.6667], ["O", 0.4572, 0.4642, 0.7478], ["O", 0.1599, 0.2037, 0.9079], ["Pr", 0.8124, 0.2996, 0.9296], ["Pr", 0.615, 0.023, 0.7511], ["O", 0.766, 0.9738, 0.6608], ["Mg", 0.4961, 0.1535, 0.9466], ["O", 0.9837, 0.4718, 0.961], ["O", 0.6557, 0.3154, 0.9629], ["O", 0.4469, 0.5556, 0.6687], ["O", 0.7104, 0.5311, 0.6686], ["Mg", 0.5161, 0.6635, 0.7433], ["O", 0.0329, 0.7094, 0.7879], ["O", 0.5625, 0.85, 0.8564], ["Mg", 0.3268, 0.8271, 0.6282], ["O", 0.161, 0.8112, 0.6122], ["O", 0.25, 0.5375, 0.8455], ["Pr", 0.7412, 0.7399, 0.6561]]}, "structure_after_r2scan": {"lattice_angstrom": [[9.567, 5.524, 0.0], [-9.567, 5.524, 0.0], [0.0, 0.0, 48.7]], "sites_fractional": [["Ga", 0.0014, 0.5018, 0.5703], ["Ga", 0.1633, 0.8316, 0.5759], ["Ga", 0.0034, 0.0024, 0.5764], ["Ga", 0.1711, 0.3385, 0.5799], ["Ga", 0.3362, 0.667, 0.5782], ["Ga", 0.334, 0.1676, 0.57], ["Ga", 0.5012, 0.499, 0.579], ["Ga", 0.6678, 0.8334, 0.5697], ["Ga", 0.5033, 0.003, 0.5775], ["Ga", 0.6704, 0.3329, 0.5786], ["Ga", 0.8325, 0.6728, 0.5777], ["Ga", 0.8328, 0.1691, 0.5771], ["N", 0.1704, 0.6677, 0.5626], ["N", 0.3337, 0.9994, 0.563], ["N", 0.1689, 0.1728, 0.563], ["N", 0.336, 0.5011, 0.5641], ["N", 0.5005, 0.8351, 0.5629], ["N", 0.5038, 0.3346, 0.5635], ["N", 0.6635, 0.664, 0.5624], ["N", 0.8355, 0.0026, 0.563], ["N", 0.6675, 0.1678, 0.5629], ["N", 0.8342, 0.5046, 0.5638], ["N", 0.0002, 0.8353, 0.5622], ["N", 0.003, 0.3345, 0.5634], ["Ga", 0.1687, 0.6678, 0.5225], ["Ga", 0.3336, 0.9988, 0.5226], ["Ga", 0.1658, 0.1682, 0.5227], ["Ga", 0.3337, 0.4999, 0.5242], ["Ga", 0.4984, 0.8334, 0.5226], ["Ga", 0.5023, 0.3354, 0.523], ["Ga", 0.6659, 0.6645, 0.5225], ["Ga", 0.835, 0.0017, 0.5225], ["Ga", 0.6666, 0.1669, 0.5234], ["Ga", 0.832, 0.5008, 0.523], ["Ga", 0.9997, 0.8334, 0.523], ["Ga", 0.0011, 0.3323, 0.5229], ["N", 0.0, 0.5, 0.5097], ["N", 0.1667, 0.8333, 0.5097], ["N", 0.0, 0.0, 0.5097], ["N", 0.1667, 0.3333, 0.5097], ["N", 0.3333, 0.6667, 0.5097], ["N", 0.3333, 0.1667, 0.5097], ["N", 0.5, 0.5, 0.5097], ["N", 0.6667, 0.8333, 0.5097], ["N", 0.5, 0.0, 0.5097], ["N", 0.6667, 0.3333, 0.5097], ["N", 0.8333, 0.6667, 0.5097], ["N", 0.8333, 0.1667, 0.5097], ["Ga", 0.0, 0.5, 0.4695], ["Ga", 0.1667, 0.8333, 0.4695], ["Ga", 0.0, 0.0, 0.4695], ["Ga", 0.1667, 0.3333, 0.4695], ["Ga", 0.3333, 0.6667, 0.4695], ["Ga", 0.3333, 0.1667, 0.4695], ["Ga", 0.5, 0.5, 0.4695], ["Ga", 0.6667, 0.8333, 0.4695], ["Ga", 0.5, 0.0, 0.4695], ["Ga", 0.6667, 0.3333, 0.4695], ["Ga", 0.8333, 0.6667, 0.4695], ["Ga", 0.8333, 0.1667, 0.4695], ["N", 0.1667, 0.6667, 0.4563], ["N", 0.3333, 1.0, 0.4563], ["N", 0.1667, 0.1667, 0.4563], ["N", 0.3333, 0.5, 0.4563], ["N", 0.5, 0.8333, 0.4563], ["N", 0.5, 0.3333, 0.4563], ["N", 0.6667, 0.6667, 0.4563], ["N", 0.8333, 1.0, 0.4563], ["N", 0.6667, 0.1667, 0.4563], ["N", 0.8333, 0.5, 0.4563], ["N", 0.0, 0.8333, 0.4563], ["N", 1.0, 0.3333, 0.4563], ["Ga", 0.1667, 0.6667, 0.4161], ["Ga", 0.3333, 1.0, 0.4161], ["Ga", 0.1667, 0.1667, 0.4161], ["Ga", 0.3333, 0.5, 0.4161], ["Ga", 0.5, 0.8333, 0.4161], ["Ga", 0.5, 0.3333, 0.4161], ["Ga", 0.6667, 0.6667, 0.4161], ["Ga", 0.8333, 1.0, 0.4161], ["Ga", 0.6667, 0.1667, 0.4161], ["Ga", 0.8333, 0.5, 0.4161], ["Ga", 0.0, 0.8333, 0.4161], ["Ga", 1.0, 0.3333, 0.4161], ["N", 0.0, 0.5, 0.403], ["N", 0.1667, 0.8333, 0.403], ["N", 0.0, 0.0, 0.403], ["N", 0.1667, 0.3333, 0.403], ["N", 0.3333, 0.6667, 0.403], ["N", 0.3333, 0.1667, 0.403], ["N", 0.5, 0.5, 0.403], ["N", 0.6667, 0.8333, 0.403], ["N", 0.5, 0.0, 0.403], ["N", 0.6667, 0.3333, 0.403], ["N", 0.8333, 0.6667, 0.403], ["N", 0.8333, 0.1667, 0.403], ["Ga", 0.0, 0.5, 0.3628], ["Ga", 0.1667, 0.8333, 0.3628], ["Ga", 0.0, 0.0, 0.3628], ["Ga", 0.1667, 0.3333, 0.3628], ["Ga", 0.3333, 0.6667, 0.3628], ["Ga", 0.3333, 0.1667, 0.3628], ["Ga", 0.5, 0.5, 0.3628], ["Ga", 0.6667, 0.8333, 0.3628], ["Ga", 0.5, 0.0, 0.3628], ["Ga", 0.6667, 0.3333, 0.3628], ["Ga", 0.8333, 0.6667, 0.3628], ["Ga", 0.8333, 0.1667, 0.3628], ["N", 0.1667, 0.6667, 0.3497], ["N", 0.3333, 1.0, 0.3497], ["N", 0.1667, 0.1667, 0.3497], ["N", 0.3333, 0.5, 0.3497], ["N", 0.5, 0.8333, 0.3497], ["N", 0.5, 0.3333, 0.3497], ["N", 0.6667, 0.6667, 0.3497], ["N", 0.8333, 1.0, 0.3497], ["N", 0.6667, 0.1667, 0.3497], ["N", 0.8333, 0.5, 0.3497], ["N", 0.0, 0.8333, 0.3497], ["N", 1.0, 0.3333, 0.3497], ["H", 0.3333, 1.0, 0.3287], ["H", 0.1667, 0.1667, 0.3287], ["H", 0.3333, 0.5, 0.3287], ["H", 0.5, 0.8333, 0.3287], ["H", 0.6667, 0.6667, 0.3287], ["H", 0.6667, 0.1667, 0.3287], ["H", 0.8333, 0.5, 0.3287], ["H", 0.0, 0.8333, 0.3287], ["H", 1.0, 0.3333, 0.3287], ["Ga", 0.9955, 0.4979, 0.9981], ["Ga", 0.1625, 0.829, 0.9994], ["Ga", 0.0004, 0.9986, 0.998], ["Ga", 0.1651, 0.3356, 0.0108], ["Ga", 0.331, 0.671, 0.0002], ["Ga", 0.3355, 0.1639, 0.9992], ["Ga", 0.4964, 0.4959, 0.998], ["Ga", 0.6642, 0.8282, 0.9991], ["Ga", 0.5006, 0.9969, 0.9981], ["Ga", 0.6673, 0.3299, 0.0003], ["Ga", 0.8261, 0.658, 0.0015], ["Ga", 0.8338, 0.1646, 0.9988], ["N", 0.1611, 0.6627, 0.0134], ["N", 0.3327, 0.9971, 0.0125], ["N", 0.1676, 0.1663, 0.0127], ["N", 0.3347, 0.5025, 0.0134], ["N", 0.5012, 0.8336, 0.0133], ["N", 0.4984, 0.3318, 0.0128], ["N", 0.6589, 0.6611, 0.0134], ["N", 0.8344, 0.9973, 0.0122], ["N", 0.6675, 0.1638, 0.0131], ["N", 0.8317, 0.4952, 0.014], ["N", 0.995, 0.831, 0.0127], ["N", 0.9963, 0.332, 0.0139], ["Ga", 0.1654, 0.6662, 0.0529], ["Ga", 0.334, 0.999, 0.0525], ["Ga", 0.1667, 0.1629, 0.0539], ["Ga", 0.3377, 0.5042, 0.0541], ["Ga", 0.5011, 0.8347, 0.0528], ["Ga", 0.5003, 0.3336, 0.0527], ["Ga", 0.6656, 0.6665, 0.053], ["Ga", 0.8333, 0.9993, 0.0523], ["Ga", 0.6662, 0.1658, 0.0527], ["Ga", 0.8331, 0.4993, 0.0533], ["Ga", 0.9993, 0.8328, 0.0527], ["Ga", 0.9955, 0.3334, 0.0542], ["N", 0.0, 0.5, 0.0665], ["N", 0.1667, 0.8333, 0.0665], ["N", 0.0, 0.0, 0.0665], ["N", 0.1667, 0.3333, 0.0665], ["N", 0.3333, 0.6667, 0.0665], ["N", 0.3333, 0.1667, 0.0665], ["N", 0.5, 0.5, 0.0665], ["N", 0.6667, 0.8333, 0.0665], ["N", 0.5, 0.0, 0.0665], ["N", 0.6667, 0.3333, 0.0665], ["N", 0.8333, 0.6667, 0.0665], ["N", 0.8333, 0.1667, 0.0665], ["Ga", 0.0, 0.5, 0.1067], ["Ga", 0.1667, 0.8333, 0.1067], ["Ga", 0.0, 0.0, 0.1067], ["Ga", 0.1667, 0.3333, 0.1067], ["Ga", 0.3333, 0.6667, 0.1067], ["Ga", 0.3333, 0.1667, 0.1067], ["Ga", 0.5, 0.5, 0.1067], ["Ga", 0.6667, 0.8333, 0.1067], ["Ga", 0.5, 0.0, 0.1067], ["Ga", 0.6667, 0.3333, 0.1067], ["Ga", 0.8333, 0.6667, 0.1067], ["Ga", 0.8333, 0.1667, 0.1067], ["N", 0.1667, 0.6667, 0.1198], ["N", 0.3333, 1.0, 0.1198], ["N", 0.1667, 0.1667, 0.1198], ["N", 0.3333, 0.5, 0.1198], ["N", 0.5, 0.8333, 0.1198], ["N", 0.5, 0.3333, 0.1198], ["N", 0.6667, 0.6667, 0.1198], ["N", 0.8333, 1.0, 0.1198], ["N", 0.6667, 0.1667, 0.1198], ["N", 0.8333, 0.5, 0.1198], ["N", 0.0, 0.8333, 0.1198], ["N", 1.0, 0.3333, 0.1198], ["Ga", 0.1667, 0.6667, 0.16], ["Ga", 0.3333, 1.0, 0.16], ["Ga", 0.1667, 0.1667, 0.16], ["Ga", 0.3333, 0.5, 0.16], ["Ga", 0.5, 0.8333, 0.16], ["Ga", 0.5, 0.3333, 0.16], ["Ga", 0.6667, 0.6667, 0.16], ["Ga", 0.8333, 1.0, 0.16], ["Ga", 0.6667, 0.1667, 0.16], ["Ga", 0.8333, 0.5, 0.16], ["Ga", 0.0, 0.8333, 0.16], ["Ga", 1.0, 0.3333, 0.16], ["N", 0.0, 0.5, 0.1731], ["N", 0.1667, 0.8333, 0.1731], ["N", 0.0, 0.0, 0.1731], ["N", 0.1667, 0.3333, 0.1731], ["N", 0.3333, 0.6667, 0.1731], ["N", 0.3333, 0.1667, 0.1731], ["N", 0.5, 0.5, 0.1731], ["N", 0.6667, 0.8333, 0.1731], ["N", 0.5, 0.0, 0.1731], ["N", 0.6667, 0.3333, 0.1731], ["N", 0.8333, 0.6667, 0.1731], ["N", 0.8333, 0.1667, 0.1731], ["Ga", 0.0, 0.5, 0.2133], ["Ga", 0.1667, 0.8333, 0.2133], ["Ga", 0.0, 0.0, 0.2133], ["Ga", 0.1667, 0.3333, 0.2133], ["Ga", 0.3333, 0.6667, 0.2133], ["Ga", 0.3333, 0.1667, 0.2133], ["Ga", 0.5, 0.5, 0.2133], ["Ga", 0.6667, 0.8333, 0.2133], ["Ga", 0.5, 0.0, 0.2133], ["Ga", 0.6667, 0.3333, 0.2133], ["Ga", 0.8333, 0.6667, 0.2133], ["Ga", 0.8333, 0.1667, 0.2133], ["N", 0.1667, 0.6667, 0.2265], ["N", 0.3333, 1.0, 0.2265], ["N", 0.1667, 0.1667, 0.2265], ["N", 0.3333, 0.5, 0.2265], ["N", 0.5, 0.8333, 0.2265], ["N", 0.5, 0.3333, 0.2265], ["N", 0.6667, 0.6667, 0.2265], ["N", 0.8333, 1.0, 0.2265], ["N", 0.6667, 0.1667, 0.2265], ["N", 0.8333, 0.5, 0.2265], ["N", 0.0, 0.8333, 0.2265], ["N", 1.0, 0.3333, 0.2265], ["H", 0.3333, 1.0, 0.2474], ["H", 0.1667, 0.1667, 0.2474], ["H", 0.3333, 0.5, 0.2474], ["H", 0.5, 0.8333, 0.2474], ["H", 0.6667, 0.6667, 0.2474], ["H", 0.6667, 0.1667, 0.2474], ["H", 0.8333, 0.5, 0.2474], ["H", 0.0, 0.8333, 0.2474], ["H", 1.0, 0.3333, 0.2474], ["Pr", 0.1201, 0.3833, 0.8814], ["O", 0.3977, 0.0588, 0.7509], ["O", 0.0341, 0.0172, 0.96], ["O", 0.3412, 0.6762, 0.6152], ["Mg", 0.3485, 0.5169, 0.6325], ["Pr", 0.2233, 0.816, 0.7553], ["O", 0.0149, 0.7572, 0.9104], ["O", 0.5215, 0.012, 0.9607], ["Pr", 0.1514, 0.697, 0.8274], ["O", 0.5036, 0.4929, 0.6161], ["O", 0.5708, 0.2146, 0.9097], ["O", 0.9771, 0.6939, 0.8548], ["Pr", 0.6521, 0.1494, 0.6457], ["O", 0.6802, 0.3345, 0.615], ["Mg", 0.2416, 0.1408, 0.8822], ["O", 0.8381, 0.0652, 0.7306], ["O", 0.0196, 0.2343, 0.8025], ["O", 0.2972, 0.9273, 0.8469], ["O", 0.0143, 0.5879, 0.7295], ["Mg", 0.6817, 0.997, 0.9469], ["O", 0.9575, 0.8331, 0.6653], ["O", 0.3295, 0.6807, 0.9637], ["O", 0.1536, 0.897, 0.7175], ["O", 0.3056, 0.7039, 0.791], ["Pr", 0.8107, 0.6709, 0.8226], ["O", 0.9884, 0.4701, 0.8091], ["O", 0.1965, 0.593, 0.6859], ["Mg", 0.5911, 0.4028, 0.6403], ["O", 0.3512, 0.2658, 0.7956], ["Mg", 0.7715, 0.0697, 0.6944], ["Pr", 0.1931, 0.2799, 0.9473], ["O", 0.2155, 0.4698, 0.9254], ["O", 0.9079, 0.2516, 0.6785], ["O", 0.7138, 0.5008, 0.9081], ["Pr", 0.5511, 0.8154, 0.8113], ["O", 0.6283, 0.7286, 0.7128], ["Pr", 0.2231, 0.4613, 0.7965], ["Mg", 0.115, 0.8689, 0.8771], ["O", 0.8134, 0.2562, 0.7663], ["O", 0.4668, 0.4725, 0.9597], ["O", 0.4905, 0.9917, 0.6144], ["O", 0.3974, 0.2602, 0.8584], ["O", 0.8374, 0.1754, 0.6138], ["Pr", 0.4369, 0.1283, 0.8214], ["Mg", 0.4009, 0.6823, 0.8701], ["Mg", 0.9551, 0.1875, 0.7632], ["O", 0.5874, 0.0433, 0.8009], ["O", 0.7098, 0.0569, 0.9087], ["Mg", 0.5107, 0.4581, 0.7852], ["O", 0.6253, 0.2092, 0.8502], ["O", 0.0666, 0.0053, 0.8624], ["O", 0.1754, 0.3483, 0.6172], ["O", 0.1329, 0.3463, 0.7503], ["O", 0.6668, 0.8253, 0.9611], ["O", 0.4685, 0.5604, 0.8134], ["Mg", 0.4552, 0.4531, 0.8474], ["Pr", 0.1464, 0.6513, 0.9331], ["Pr", 0.8879, 0.4962, 0.7699], ["Pr", 0.9837, 0.1578, 0.643], ["Pr", 0.5074, 0.4779, 0.7012], ["O", 0.9303, 0.194, 0.8567], ["Pr", 0.3819, 0.0752, 0.6973], ["O", 0.1456, 0.8224, 0.9626], ["O", 0.2716, 0.0065, 0.9042], ["Pr", 0.2526, 0.2058, 0.7517], ["O", 0.7139, 0.7767, 0.9046], ["O", 0.4025, 0.7879, 0.7342], ["Pr", 0.8184, 0.24, 0.8214], ["O", 0.0253, 0.0182, 0.6129], ["O", 0.4446, 0.5427, 0.8831], ["Pr", 0.4344, 0.7727, 0.6884], ["Mg", 0.0116, 0.8503, 0.6275], ["O", 0.6531, 0.8422, 0.7675], ["Pr", 0.4622, 0.6554, 0.9315], ["Mg", 0.6408, 0.6002, 0.8872], ["Pr", 0.0714, 0.728, 0.6868], ["O", 0.8473, 0.1638, 0.9615], ["O", 0.6583, 0.5155, 0.8538], ["Mg", 0.1918, 0.9837, 0.9411], ["O", 0.7994, 0.8785, 0.8255], ["O", 0.3272, 0.1583, 0.9608], ["Mg", 0.5929, 0.3295, 0.8766], ["O", 0.8248, 0.7144, 0.6129], ["O", 0.9745, 0.4647, 0.8983], ["Pr", 0.8368, 0.8688, 0.7412], ["O", 0.0244, 0.0369, 0.7673], ["O", 0.786, 0.6246, 0.9652], ["O", 0.3278, 0.2497, 0.7076], ["O", 0.5846, 0.0451, 0.6989], ["Pr", 0.7957, 0.97, 0.8748], ["O", 0.7068, 0.5168, 0.7859], ["O", 0.3585, 0.7579, 0.9028], ["Pr", 0.8726, 0.8064, 0.9379], ["Mg", 0.6384, 0.4689, 0.9457], ["Pr", 0.477, 0.9974, 0.8868], ["Mg", 0.8988, 0.5866, 0.8888], ["Pr", 0.0552, 0.413, 0.7115], ["O", 0.5095, 0.2296, 0.6621], ["Pr", 0.0317, 0.052, 0.8181], ["O", 0.3047, 0.8721, 0.6679], ["O", 0.4418, 0.4903, 0.7507], ["O", 0.1491, 0.2093, 0.9057], ["Pr", 0.8061, 0.3022, 0.9291], ["Pr", 0.6098, 0.0425, 0.7522], ["O", 0.7456, 0.9675, 0.66], ["Mg", 0.4895, 0.1567, 0.9456], ["O", 0.9792, 0.4751, 0.9614], ["O", 0.6506, 0.3184, 0.9627], ["O", 0.4526, 0.5882, 0.6669], ["O", 0.6882, 0.5318, 0.6715], ["Mg", 0.5023, 0.6901, 0.7463], ["O", 0.0311, 0.7385, 0.7902], ["O", 0.5607, 0.8628, 0.858], ["Mg", 0.3185, 0.8338, 0.6293], ["O", 0.1517, 0.8148, 0.6127], ["O", 0.2391, 0.553, 0.8464], ["Pr", 0.7204, 0.7372, 0.6543]]}, "definitions": "The barrier for holes is the channel's valence edge less the insulator's, and that for electrons is the insulator's conduction edge less the channel's. By our own rule, the glass's valence edge passes over one filled level for every 20 anions, which in oxides usually puts it 0.2 to 0.7 eV under the highest, and with nitrogen can put it further. Its conduction edge passes over up to as many empty levels that are spread over fewer than ten atoms.", "run_times": ["r²SCAN and HSE06 on the channel's crystal in our DFT code (4 atoms): 11 s on 16 vCPUs (Intel Xeon).", "melt, quench and vibrations of the glass with PET-MAD, 6 runs (99 atoms): 1,389 to 1,573 s each on 4 vCPUs (AMD EPYC).", "r²SCAN relaxation of the glass in our DFT code, 6 runs (99 atoms): 199 to 1,887 s each on 16 vCPUs (Intel Xeon).", "levels of the glass in our DFT code, once with HSE06 and twice with dielectric-dependent PBE0, 6 runs (99 atoms): 348 to 487 s each on 16 vCPUs (Intel Xeon).", "melt and quench of the insulator on the channel with PET-MAD, 10 runs (285 atoms): 791 to 1,974 s each on 16 vCPUs (AMD EPYC, Intel Xeon).", "r²SCAN relaxation of the stack in our DFT code, 10 runs (375 atoms): 391 to 1,023 s each on 16 vCPUs (AMD EPYC, Intel Xeon)."]}